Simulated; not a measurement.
{"step": "CH3N(CH3)CHCH2* → N(CH3)2* + CH2CH*", "face": "NiAl(100)", "about": "Part of a network of reactions for the thermal atomic layer deposition of NiAl on itself. The slab was cut from the crystal at rev-vdW-DF2's lattice (a = 2.881 Å), and is 8.6 Å thick, with its lowest 57% of atoms held and Al outermost. In rev-vdW-DF2 its surface energy is 26% above that of the lowest face that was tried, (110), at chemical potentials midway between those of the film's equilibria with its two neighbouring solids. In rev-vdW-DF2's tests of this slab with Cl, CO and an adatom, a finer k-mesh than the energies' moved an energy of adsorption by up to 0.02 eV (1.4%), a wider cell (where the site was the same) by 0.007 eV (0.4%), and more held layers by 0.03 eV (1.9%), where the percentages are of those energies' mean size.", "method": "Plane-wave PAW DFT in our DFT code. rev-vdW-DF2 made the structures and vibrations, from starts that learned potentials proposed, and r²SCAN+rVV10, optB88-vdW and RPBE are single points on those structures. optB88-vdW is close kin to rev-vdW-DF2, so their agreement shows little, and RPBE has no dispersion, so it binds large fragments too weakly. A star marks what is adsorbed. Each fragment is alone in its cell on a clean face, where a film that grows is crowded and rough. Energies are electronic, with no zero-point energy unless they say so. The slab is Al48Ni36, with its lowest 48 atoms held, in a cell of 1.00 nm² by 25 Å, with a dipole correction. Its k-mesh is 2×2 shifted for structures and 3×3 shifted for energies, which are extrapolated from a Gaussian smearing of 0.2 eV. Each energy had a search for lower electronic states. rev-vdW-DF2's also tested for a magnet, and the other methods have spin only where it found one. Wavenumbers are with the slab held still, so by the reduced mass the stretch of a bond to one of its atoms is too low, by up to about half where that atom is much the lighter. Reactants and products are each at their lowest found, and apart, from runs that aren't among those timed here. Free molecules and solids were relaxed in rev-vdW-DF2 too, in cells and meshes of their own, and each method has one cutoff for them and the slab. Atoms count as bonded within 1.22 times the sum of their covalent radii plus 0.1 Å, and hollows of different stacking aren't told apart.", "search": "The learned potential PET-MAD began 18 scans and 40 guesses with the bonds half made, and refined the lowest, which it also tried at 24 other places. Another learned potential climbed from 32 copies of the lowest tops. DFT tried 2 of the lowest paths, and a lower one may exist. Moves between sites and conformers are taken to be faster than the step. One calculator jumped between all these structures, which is the likely cause of any warning on its trajectory's energy.", "known_errors": ["Against 15 barriers of small molecules on Ru, Rh, Ir and NiAl, derived from measurements (three are those of functionals that match molecular beams, one of them RPBE), the mean absolute error was 0.41 eV (46% of the mean size) in rev-vdW-DF2, 0.50 (55%) in r²SCAN+rVV10, 0.35 (39%) in optB88-vdW and 0.16 (18%) in RPBE. On average rev-vdW-DF2 put the 7 from the gas 0.56 eV (77%) too low, the 5 splittings on the surface 0.29 eV (31%) too low and the 3 recombinations 0.28 eV (22%) too high. In rev-vdW-DF2, 29 differences between them of over 0.2 eV (0.87 on average) were 58% off, and 86% had the right sign. So rev-vdW-DF2 missed our pass mark (0.2 eV and 25%, with differences under 50% off and 85% right in sign). RPBE met it. Trends between faces are barely tested. No measured case had a halogen, a precursor or a large ligand, or was on Mo or a silicide.", "A random 162 steps were searched again on PET-MAD alone, about three times as hard and from another seed. In rev-vdW-DF2 its top was over 0.1 eV lower (about 14% of a typical barrier) in 24, and that much higher in 11. Only 10 of the lower ones were converged saddles that lead to the products, and those were at most 0.5 eV lower.", "As a test of the program alone, VASP made r²SCAN+rVV10 single points on the same structures for 1099 steps of smaller fragments without spin. Its barriers differed from our DFT code's by a mean 0.004 eV (0.6% of their mean size), and by at most 0.03."], "outcome": "The top is a saddle that was converged on DFT's forces, with a negative curvature along its mode. DFT relaxations from its two sides gave the structures before and after it. Those could stop at 0.05 eV/Å, so either may be a shelf and no true minimum.", "top_above_the_reactants_eV": {"rev-vdW-DF2": 1.0, "r²SCAN+rVV10": 1.06, "optB88-vdW": 0.94, "RPBE": 0.93, "range": "0.13 eV, 13% of their mean size (0.12 eV without RPBE)"}, "top_above_the_free_molecule_eV": {"rev-vdW-DF2": -1.42, "r²SCAN+rVV10": -1.58, "optB88-vdW": -1.56, "RPBE": -0.3, "range": "1.28 eV, 105% of their mean size (0.16 eV without RPBE)", "signs": "agree"}, "reaction_energy_eV": {"rev-vdW-DF2": -0.41, "r²SCAN+rVV10": -0.47, "optB88-vdW": -0.46, "RPBE": -0.53, "range": "0.12 eV, 26% of their mean size (0.06 eV without RPBE)", "signs": "agree"}, "rates": {"about": "By transition-state theory, at kT/h over the highest in free energy of the top and the two sides, with no tunnelling, diffusion or count of equivalent paths. Where two fragments meet, a constant is per site, and is to be multiplied by both coverages. The adsorbate's atoms vibrate harmonically on a rigid slab, with imaginary modes and those under 50 cm⁻¹ raised to that, which understates the entropy of what is loosely bound.", "°C": [200, 300, 400], "forward": {"rev-vdW-DF2_zero_point_change_to_the_top_eV": -0.16, "rev-vdW-DF2_prefactor_over_the_top_at_300_°C_per_s": "6.3e+13", "log10_rate_constant_per_s": {"rev-vdW-DF2": [4.7, 6.4, 7.6], "r²SCAN+rVV10": [4.1, 5.9, 7.2], "optB88-vdW": [5.4, 6.9, 8.1], "RPBE": [5.5, 7.1, 8.2], "range": [1.4, 1.2, 1.0], "range_without_RPBE": [1.3, 1.0, 0.9]}}, "backward": {"rev-vdW-DF2_zero_point_change_to_the_top_eV": -0.01, "rev-vdW-DF2_prefactor_over_the_top_at_300_°C_per_s": "1.0e+13", "log10_rate_constant_per_s": {"rev-vdW-DF2": [-2.0, 0.7, 2.5], "r²SCAN+rVV10": [-3.3, -0.4, 1.6], "optB88-vdW": [-1.8, 0.8, 2.6], "RPBE": [-2.5, 0.3, 2.2], "range": [1.5, 1.2, 1.0], "range_without_RPBE": [1.5, 1.2, 1.0]}}, "from_the_gas": {"about": "Of an ideal gas that is trapped at every collision, and then either leaves or takes this step, on 15 sites a nm².", "collisions_per_site_and_s_at_10_Pa": [9600.0, 8700.0, 8000.0], "log10_chance_per_collision": {"rev-vdW-DF2": [0.0, 0.0, 0.0], "r²SCAN+rVV10": [0.0, 0.0, 0.0], "optB88-vdW": [0.0, 0.0, 0.0], "RPBE": [-1.2, -1.8, -2.2], "range": [1.2, 1.8, 2.2], "range_without_RPBE": [0.0, 0.0, 0.0]}}}, "in_rev-vdW-DF2": {"apart": {"CH3N(CH3)CHCH2*": "C to 1 Al (×2); N to 1 Al", "N(CH3)2*": "N to 2 Al", "CH2CH*": "C to 2 Al (×2)"}, "along_the_path": {"before": {"eV_against_the_top_on_the_structures_mesh": -1.01, "parting_C4–N6_Å": 1.55, "bonded": "C to 1 Al (×2); N to 1 Al"}, "top": {"eV_against_the_top_on_the_structures_mesh": 0.0, "parting_C4–N6_Å": 2.46, "bonded": "C to 1 Al (×2); N to 1 Al"}, "after": {"eV_against_the_top_on_the_structures_mesh": -0.76, "parting_C4–N6_Å": 4.19, "bonded": "C to 1 Al; C to 2 Al; N to 2 Al"}}, "at_the_top": {"bonds_to_the_slab_Å": {"C1–Al(s)": [2.16], "C4–Al(s)": [2.01], "N6–Al(s)": [1.9]}, "own_bonds_Å": {"C1–C4": 1.42, "N6–C7": 1.45, "N6–C11": 1.45}, "bader_charge_e": -1.72, "bader_charges_e": {"C1": -0.53, "C4": -0.57, "N6": -1.26, "C7": 0.34, "C11": 0.32}, "work_function_eV": {"clean": 4.22, "with_it": 3.68}, "largest_move_of_a_slab_atom_Å": 0.17, "wavenumbers_cm-1": "242i 78 104 147 191 218 226 248 261 279 308 365 483 492 535 718 915 920 944 1026 1062 1103 1133 1135 1200 1207 1373 1375 1389 1401 1420 1421 1440 2710 2817 2857 2871 2902 2921 2940 2993 3046", "structure_Å": "C1 0.00 0.00 2.10; H2 0.77 0.74 1.78; H3 0.32 -0.50 3.02; C4 -1.30 0.55 1.98; H5 -1.91 0.65 2.88; N6 -2.99 -1.24 2.00; C7 -2.26 -2.27 2.71; H8 -1.32 -2.53 2.18; H9 -2.85 -3.20 2.83; H10 -1.97 -1.91 3.72; C11 -4.01 -0.64 2.85; H12 -4.43 0.25 2.37; H13 -4.84 -1.35 3.05; H14 -3.58 -0.34 3.82; Al(s) 0.56 -0.62 0.10; Al(s) -1.78 1.13 0.11; Al(s) -3.28 -1.34 0.12"}}, "notes": ["No barrier was sought between the gas and its adsorbed state."], "run_times": ["a search for a fragment's poses with the learned potential PET-MAD (98 atoms): 616 s on 16 vCPUs (AMD EPYC).", "a search for a step's saddles with the learned potential PET-MAD (98 atoms): 1,372 s on 16 vCPUs (Intel Xeon).", "rev-vdW-DF2 search for a saddle and its ends in our DFT code, with the learned potential PET-MAD choosing the steps, 2 runs (98 atoms): 408 to 741 s each on 16 vCPUs (AMD EPYC, Intel Xeon).", "rev-vdW-DF2 relaxation of a slab in our DFT code (84 atoms): 53 s on 16 vCPUs (Intel Xeon).", "rev-vdW-DF2 single point on a slab in our DFT code, with a search for lower electronic states, 3 runs (84 to 98 atoms): 25 to 516 s each on 16 vCPUs (AMD EPYC, Intel Xeon).", "r²SCAN+rVV10 single point on a slab in our DFT code, with a search for lower electronic states, 2 runs (84 to 98 atoms): 122 to 214 s each on 16 vCPUs (AMD EPYC, Intel Xeon).", "optB88-vdW single point on a slab in our DFT code, with a search for lower electronic states, 2 runs (84 to 98 atoms): 34 to 37 s each on 16 vCPUs (AMD EPYC).", "RPBE single point on a slab in our DFT code, with a search for lower electronic states, 2 runs (84 to 98 atoms): 58 to 82 s each on 16 vCPUs (AMD EPYC, Intel Xeon).", "searches for saddles and their ends with a learned potential, and not DFT (98 atoms): 7 s on one shared H100.", "rev-vdW-DF2 force constants of an adsorbate by finite differences in our DFT code, 3 runs (98 atoms): 342 to 1,305 s each on 16 vCPUs (AMD EPYC, Intel Xeon)."]}